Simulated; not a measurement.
{"fragment": "BCl", "formula": "BCl", "covered_by": "B*, 26 in the cell, or 23.2 a nm²", "face": "Mo(110)", "about": "Part of a network of reactions for the thermal atomic layer deposition of Mo on itself. The slab was cut from the crystal at rev-vdW-DF2's lattice (a = 3.149 Å), and is 6.7 Å thick, with its lowest 50% of atoms held. In rev-vdW-DF2's tests of this slab with Cl, CO and an adatom, a finer k-mesh than the energies' moved an energy of adsorption by up to 0.03 eV (1.5%), a wider cell (where the site was the same) by 0.02 eV (0.8%), and more held layers by 0.02 eV (0.9%), where the percentages are of those energies' mean size. ", "method": "Plane-wave PAW DFT in our DFT code. rev-vdW-DF2 made the structures and vibrations, from starts that learned potentials proposed, and r²SCAN+rVV10, optB88-vdW and RPBE are single points on those structures. optB88-vdW is close kin to rev-vdW-DF2, so their agreement shows little. RPBE has no dispersion, so it binds large fragments too weakly, to the slab and to each other. A star marks what is adsorbed. Energies are electronic, with no zero-point energy unless they say so. PET-MAD ran with D3 dispersion. The slab is Mo64, with its lowest 32 atoms held, in a cell of 1.12 nm² by 25 Å, with a dipole correction. Its k-mesh is 2×2 shifted for structures and 3×3 for energies, which are extrapolated from a Gaussian smearing of 0.2 eV. Each energy had a search for lower electronic states. rev-vdW-DF2's also tested for a magnet, and the other methods have spin only where it found one. In a bond or a structure the slab's atoms are marked (s) and the layer's (l), and z is from the slab's highest atom under the layer alone. Atoms count as bonded within 1.22 times the sum of their covalent radii plus 0.1 Å, and hollows of different stacking aren't told apart. Wavenumbers are with the slab held still, so by the reduced mass the stretch of a bond to one of its atoms is too low, by up to about half where that atom is much the lighter. The layer is held still too, so the stretch of a heavy atom's bond to one of its light atoms can be several times too low. The layer serves as the surface. Its atoms stay near their places in the lowest arrangement found in which all touch the slab, and none of the slab's moves by over about 1.8 Å. Each energy is taken against that layer alone. Whatever the equation names is added to the whole layer. Whether such a layer would form, or last at a process's temperature, isn't tested here.", "the_layer_alone_in_rev-vdW-DF2": {"copies_by_their_bonds": {"B to 3 Mo": 22, "B to 4 Mo": 4}, "contacts_of_bonding_length_between_copies": {"B–B": 40}}, "known_errors": ["Against 9 binding energies of H, O and small molecules on Ru, Rh and Ir, derived from measurements, the mean absolute error was 0.33 eV (29% of the mean size) in rev-vdW-DF2, 0.49 (43%) in r²SCAN+rVV10, 0.33 (29%) in optB88-vdW and 0.29 (25%) in RPBE. In rev-vdW-DF2, all of them were too strong. RPBE's error is mostly that of NH₃ and two alkanes, which it binds too weakly or not at all. In rev-vdW-DF2, 7 differences between them of over 0.2 eV (0.61 on average) were 25% off, and 100% had the right sign. So rev-vdW-DF2 missed our pass mark (0.2 eV and 25%, with differences under 50% off and 85% right in sign). Trends between faces are barely tested. No measured case had a halogen, a precursor or a large ligand, or was on Mo or a compound.", "That check is of clean faces. Among spectators only two values were checked, water's binding among O on Ru and CO's barrier to burning among O on Rh (with 0.44 of a layer, against the measured 0.5), and the mean absolute error was 0.18 eV (20% of the mean size) in rev-vdW-DF2, 0.33 (37%) in r²SCAN+rVV10, 0.18 (21%) in optB88-vdW and 0.27 (30%) in RPBE. These are too few for a pass.", "A lower arrangement may exist. A fragment that is no step's reactant has seldom had such a start.", "Of 161 random states and tops on covered faces, a search twice as long from another seed found one lower by over 0.1 eV for 29 (18%), by 1.12 eV at most, and only a higher one for 25. It found one for 1 of the 2 that had none.", "In 14 random cases with no spin in the narrower cells, VASP's r²SCAN+rVV10 gave the saddles' heights over their two ends within 0.008 eV of this program's on average (1.0% of their mean size), and 0.04 eV at worst."], "search": "The learned potential PET-MAD relaxed 40 starts, and then 16 changes to the lowest. Another learned potential relaxed the lowest again, with more starts. DFT relaxed 2 of the proposed structures.", "reaction": "BH3(g) + HCl(g) → BCl* + 2 H2(g)", "its_energy_eV": {"covered": {"rev-vdW-DF2": -2.59, "r²SCAN+rVV10": -2.66, "optB88-vdW": -2.41, "RPBE": -2.2, "range": "0.46 eV, 19% of their mean size (0.25 eV without RPBE)", "signs": "agree"}, "clean": {"rev-vdW-DF2": -2.41, "r²SCAN+rVV10": -2.51, "optB88-vdW": -2.33, "RPBE": -1.97}}, "rise_from_the_clean_face_eV": {"rev-vdW-DF2": -0.19, "r²SCAN+rVV10": -0.15, "optB88-vdW": -0.09, "RPBE": -0.23, "range": "0.14 eV, 85% of their mean size (0.10 eV without RPBE)", "signs": "agree"}, "in_rev-vdW-DF2": {"bonded": "B to 6 B and 1 Mo", "bonded_on_the_clean_face": "B to 4 Mo", "bonds_to_the_slab_Å": {"B1–B(l)": [1.9, 1.9, 1.95, 1.95, 1.95, 1.95], "B1–Mo(s)": [2.74]}, "own_bonds_Å": {"B1–Cl2": 1.8}, "bader_charge_e": 0.25, "bader_charges_e": {"B1": 0.92, "Cl2": -0.66}, "work_function_eV": {"the_layer_alone": 5.95, "with_it": 6.01}, "wavenumbers_cm-1": "93 100 247 325 387 753", "structure_Å": "B1 0.00 0.00 2.41; Cl2 0.00 0.00 4.21; Mo(s) 0.00 0.00 -0.32; B(l) 1.57 0.75 1.55; B(l) 0.19 1.74 1.55; B(l) -0.19 -1.74 1.55; B(l) -1.58 -0.76 1.55; B(l) 1.28 -0.90 1.33; B(l) -1.28 0.90 1.33"}, "run_times": ["a search for a fragment's layers with the learned potential PET-MAD (90 atoms): 1,291 s on 16 vCPUs (AMD EPYC).", "anneals by molecular dynamics, and relaxations with a learned potential, and not DFT (90 atoms): 108 s on one shared H100.", "relaxations with a learned potential, and not DFT, 2 runs (90 to 92 atoms): 1 to 5 s each on one shared H100.", "rev-vdW-DF2 relaxation of a slab in our DFT code, 6 runs (90 to 92 atoms): 45 to 216 s each on 16 vCPUs (AMD EPYC, Intel Xeon).", "rev-vdW-DF2 single point on a slab in our DFT code, with a search for lower electronic states, 4 runs (90 to 92 atoms): 34 to 665 s each on 16 vCPUs (AMD EPYC, Intel Xeon).", "a search for a fragment's poses with the learned potential PET-MAD (92 atoms): 165 s on 16 vCPUs (AMD EPYC).", "r²SCAN+rVV10 single point on a slab in our DFT code, with a search for lower electronic states, 2 runs (90 to 92 atoms): 237 to 268 s each on 16 vCPUs (Intel Xeon).", "optB88-vdW single point on a slab in our DFT code, with a search for lower electronic states, 2 runs (90 to 92 atoms): 79 to 117 s each on 16 vCPUs (Intel Xeon).", "RPBE single point on a slab in our DFT code, with a search for lower electronic states, 2 runs (90 to 92 atoms): 94 to 146 s each on 16 vCPUs (Intel Xeon).", "rev-vdW-DF2 force constants of an adsorbate by finite differences in our DFT code (92 atoms): 256 s on 16 vCPUs (Intel Xeon)."]}